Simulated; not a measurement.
{"formula": "Zr2SnSb2", "space_group": "P4/mbm", "property": "Mössbauer parameters", "of": {"nucleus": "119Sn"}, "method": {"name": "r²SCAN", "program": "dft", "known_error": "In our tests its isomer shifts missed 27 measured ones by 0.12 mm/s on average, and its splittings were typically a quarter off, and too large for tin(II)."}, "notes": ["The parameters are for atoms at rest. Velocities are for the γ ray of 23.87 keV. The splitting has the sign of eQVzz, for the excited level's tabulated quadrupole moment Q of −132 mb (Stone, IAEA, INDC(NDS)-0833, 2021).", "The isomer shift is against CaSnO₃ or SnO₂, from the density at the nucleus by a straight line that is fitted to the measured shifts of 27 sites. How well it ranks similar crystals hasn't been tested.", "Spin–orbit coupling is left out, which can move the gradients at and beside Sn and Sb. In our tests it moved some heavy elements' by next to nothing, and Bi's in Bi₂Se₃ by over half."], "values": {"sites": {"Sn": {"isomer_shift_mm_per_s": 2.36, "quadrupole_splitting_mm_per_s": -4.17, "Vzz_1e21_V_per_m2": 50.3, "asymmetry": 0, "Vzz_axis": "along c"}}}, "structure": {"cell": {"a": 7.847, "c": 3.905}, "sites": [["Zr", "4g", 0.1487, 0.6487, 0], ["Sn", "2a", 0, 0, 0], ["Sb", "4h", 0.3518, 0.8518, 0.5]], "relaxed_in": "r²SCAN", "starting_structure": "a calculated one from the Alexandria database"}, "ground_state": {"method": "r²SCAN", "program": "dft", "energy_above_hull_meV_per_atom": 102, "magnetic_order": "none"}, "notes_on_the_results": {"notes": ["By Löwdin's projections, Sn's valence shell holds 1.55 s and 2.63 p electrons, of which the p orbital along the axis of Vzz holds 0.53 electrons, and the two across it 1.05 each on average. These counts move charge from anions to cations, so they compare only between sites with like neighbours, and to about 0.03 electron. In our tests such counts followed large changes of a gradient, but not always those of about 10%. In a few test crystals an s electron was worth about +3.6 mm/s of shift, and a p electron −0.4."]}, "run_times": {"this_property": ["r²SCAN single point with electric field gradients, 2 runs (10 atoms): 9 s (784 k-points) and 17 s (1,664 k-points) on 16 vCPUs (AMD EPYC).", "r²SCAN single point (10 atoms, 400 k-points): 28 s on 4 vCPUs (AMD EPYC).", "Together these used 8.8 vCPU-minutes."]}}